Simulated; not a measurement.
{"formula": "ReBr4", "space_group": "C2/m", "property": "orbital make-up of the electronic states", "method": {"name": "r²SCAN+rVV10, with Löwdin's projections of the states", "program": "our DFT code", "known_error": "In our tests on 61 crystals, our DFT code and VASP agreed within 0.05 eV on a centre and 1 point on a share nine times in ten, but another choice of orbitals often changes a share by 10 to 60% of itself, and typically moves a centre by 0.1 eV, or by 0.3 for an early metal's d and 0.7 for a metal's p."}, "notes": ["Our DFT code projects the states on free atoms' orbitals, made orthogonal by Löwdin's method, and our own script averages over energy, so counts and shares are approximate.", "A shell's centre is the mean energy of the middle 80% of its filled states, over all its element's atoms, and its marks are the means around their 10% and 90% points. Its count includes its share of the bonds, so a formally empty shell has one too.", "Energies are from the valence-band top, and states are counted down to −12 eV, or −17 for Br 4p. A shell may have gaps between its marks, so its centre is a mean and needn't be a level. Weight in a distant band can pull a mark far out, and the centre too.", "The shares of the highest filled and the lowest empty state are means over any states that are degenerate with them. Those within 0.3 eV can differ, since a flatter band nearby can outweigh that state.", "The rest of the states lies in shells that aren't named, such as most elements' outer s, or in no orbital, as between the atoms. Most metals' empty p shells aren't projected on, so their neighbours' counts and shares take in part of that weight.", "These states are calculated without spin–orbit coupling, which would split Br 4p and Re 5d.", "The remaining notes are on the crystal's structure and ground state.", "Without a U, the gap in r²SCAN+rVV10 of a compound with moments on an open d shell can be several times too narrow.", "With spin–orbit coupling a gap in r²SCAN+rVV10 is usually too narrow, so it needn't be nearer the real one than the gap without.", "The magnetic orders were compared without spin–orbit coupling, which is strong on Re, and can change which is lowest.", "r²SCAN+rVV10 can choose the wrong magnetic order, or give one to a crystal that really has none."], "caution": "The crystal's structure or ground state is in some doubt; see the notes after the results.", "structure": {"cell": {"a": 12.274, "b": 6.754, "c": 8.474, "beta": 130.45}, "sites": [["Re", "4g", 0, 0.2046, 0], ["Br", "4i", 0.2191, 0, 0.186], ["Br", "4i", 0.3189, 0, 0.845], ["Br", "8j", 0.0221, 0.2373, 0.3079]], "relaxed_in": "r²SCAN+rVV10", "starting_structure": "a calculated one, made by putting other elements into a structure from the Materials Project or the Crystallography Open Database and relaxing it with the learned potential PET-OMat"}, "values": {"filled_shells": {"Re 5d": {"electrons_per_atom": 5.4, "centre_eV": -3.25, "lower_mark_eV": -5.6, "upper_mark_eV": -0.4}, "Br 4p": {"electrons_per_atom": 5.2, "centre_eV": -3.03, "lower_mark_eV": -5.5, "upper_mark_eV": -0.8}}, "shares_within_0.3_eV_of_the_valence_band_top_percent": {"Br 4p": 65, "Re 5d": 34, "the rest": 1}, "shares_within_0.3_eV_of_the_conduction_band_bottom_percent": {"Re 5d": 69, "Br 4p": 29, "the rest": 2}, "shares_of_the_highest_filled_state_percent": {"Br 4p": 99}, "shares_of_the_lowest_empty_state_percent": {"Re 5d": 71, "Br 4p": 26, "the rest": 2}}, "ground_state": {"method": "r²SCAN+rVV10", "program": "our DFT code", "energy_above_hull_meV_per_atom": 14, "magnetic_order": "antiferromagnetic"}, "notes_on_the_results": {"notes": ["The remaining notes are on the crystal's structure and ground state.", "The crystal lies 14 meV per atom above another structure of this formula, one built by analogy with a form of ReCl₄, in space group P2/c."]}, "run_times": {"this_property": ["Our DFT code, r²SCAN+rVV10 single point with density of states (10 atoms, 5×5×5 k-mesh, 10×10×10 k-mesh for the density of states, spin-polarised): 2.4 min on 16 vCPUs (Intel Xeon)."]}}